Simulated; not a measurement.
{"formula": "EuMgCd", "space_group": "P-62m", "property": "magnetic ground state among collinear orders", "method": {"name": "r²SCAN", "program": "dft", "known_error": "On compounds whose moments are Eu's in our tests, it told rightly whether a magnet has a net moment or is an antiferromagnet in 40 of 65, gave a net moment to 25 of the 51 antiferromagnets, and gave moments to all 6 that have no magnetic order. Its competing phases and elements may have used any of our builds. Put on one zero, their energies agreed within 0.13 meV per atom in nine of ten, but about one magnetic run in fifty ended in another state."}, "notes": ["The moments are spins alone, and a site's is that within a sphere whose radius is about 0.4 of its atom's shortest bond.", "A label such as Cd2 counts that element's sites, in the structure's order.", "The polarisation is averaged over about 0.1 eV.", "Eu's filled 4f levels lie too high, and can add states of one spin at the Fermi level, so the polarisation may be far too large.", "r²SCAN puts Eu's filled 4f levels too high, which narrows the gap of a compound of divalent Eu or closes it, and its volume can be 5% too small.", "r²SCAN can choose the wrong magnetic order in a metal."], "caution": "Some of these results are doubtful; see the notes after them.", "structure": {"cell": {"a": 7.782, "c": 4.833}, "sites": [["Eu", "3f", 0.4216, 0, 0], ["Mg", "3g", 0.7651, 0, 0.5], ["Cd", "1a", 0, 0, 0], ["Cd", "2d", "1/3", "2/3", 0.5]], "relaxed_in": "r²SCAN", "starting_structure": "a calculated one from the Alexandria database"}, "values": {"magnetic_order": "ferromagnetic", "kind_of_order_is_decided_in_this_method": true, "net_moment_μB_per_formula_unit": 7.79, "magnetisation_T": 1.07, "site_moments_μB": {"Eu": 6.99, "Mg": 0.03, "Cd2": 0.11}, "spin_polarisation_at_fermi_level_percent": 25, "list_of_orders": [{"order": "parallel spins", "energy_meV_per_magnetic_atom": 0}, {"order": "spins opposed in 1/3 of the Eu–Eu pairs at 4.03 Å, all at 4.83 Å and 2/3 at 5.68 Å", "energy_meV_per_magnetic_atom": 24}, {"order": "spins opposed in none of the Eu–Eu pairs at 4.03 Å, half at 4.83 Å and none at 5.68 Å", "energy_meV_per_magnetic_atom": 31}, {"order": "spins opposed in 1/3 of the Eu–Eu pairs at 4.03 Å, none at 4.83 Å and 2/3 at 5.68 Å", "energy_meV_per_magnetic_atom": 32}]}, "ground_state": {"method": "r²SCAN", "program": "dft", "energy_above_hull_meV_per_atom": 6}, "notes_on_the_results": {"notes": ["By their coarse meshes of k-points, the list's energies can be several meV off.", "This is the lowest state found from nine collinear starts. The list's distances and energies, per Eu, are from rougher runs with fewer k-points, on the structure relaxed from parallel spins. With the two compared states relaxed and with the full k-points, the best other state lies 15.4 meV per Eu higher. The list leaves out further states, from +46 up.", "The best other state, which lay at +24 meV per Eu in the rougher runs, has relaxed into a structure that differs from the ground state's by a strain of up to 3.9% and shifts of up to 0.05 Å. A start with parallel spins that is relaxed from there reaches no clearly lower form."]}}